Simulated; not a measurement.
{"title": "A matched pair for the selective deposition of Ga₂O₃: GaCl₃, with SiMe₃(NMe₂) as the inhibitor, on Mo(110) and on Al₂O₃", "precursor": "GaCl₃ [gallium trichloride]", "inhibitor": "SiMe₃(NMe₂) [(dimethylamino)trimethylsilane]", "co-reactant": "H₂O [water]", "series": ["Selective deposition: each precursor, after SiMe₃(NMe₂) [(dimethylamino)trimethylsilane], on two surfaces. The first is bare Mo(110), and the second is amorphous Al₂O₃ with 7.2 OH per nm²"], "method": "Plane-wave PAW DFT, on periodic slabs. Learned potentials quenched any glass and proposed the poses and paths, and r²SCAN+rVV10 refined the lowest, so it gives the structures, bond lengths and charges. The other functionals' energies are single points on those structures, with hybrids only where the slab has a gap. A lower pose or path may exist, and only a few sorts of first reaction were searched. On a layer those were up to three sorts at what is left of the surface, and one attack on the inhibitor.", "known_errors": "Such calculations failed our test of whether they predict a measured selectivity. A kinetic rule, which we fixed beforehand, turned their energies into a call of growth on one surface, on the other, or with no selectivity. It was right for 22 of 50 published cases (44%), where always saying “no selectivity” is right for 25. Of the 25 selective cases it got 6 and had 3 backwards, and it called 9 of the other 25 selective. Where all the functionals agreed it was right for 19 of 38. On 24 further cases it got 11, as does that same guess. This tests the slabs, the energies and that rule together, and says nothing of any one energy's accuracy. The simpler comparisons of rates that are given here weren't tested themselves, and neither they nor the methods' agreement should be read as a forecast of whether or where a film grows. Each surface is one small, ideal patch, which is taken to stay as it is. A rate is that of the most reactive site that was found, however scarce, so a face with few such sites can seem as reactive as one with many. Steps, grain boundaries, dirt, later reactions, the precursor's decomposition in the gas and the growth of nuclei are left out, so a ratio of first steps' rates isn't a film's selectivity. This method's transition states missed our check against measurements: r²SCAN+rVV10 put 18 of 19, mostly of small molecules on silicon and metals, lower against the gas than experiments do, and was off by 0.38 eV on average (76% of their mean size, or 3.7 decades in a rate at 250 °C), and rev-vdW-DF2 by 0.30 eV (59%). A second check judged r²SCAN+rVV10's mean errors by pass marks that we fixed beforehand. Its measurements are mostly of small molecules, and its desorptions mostly of weakly bound ones, near 200 K. The 55 free-energy barriers to desorption from metals were 22% off, mostly too high, which passes, but is no better than guessing one value for all (rev-vdW-DF2 was 30% off, mostly too low, and misses). Without Au and Ag r²SCAN+rVV10's error is 32%, which would miss. The 31 on bare oxides and graphite were 18% off, which passes (rev-vdW-DF2 was 29% off, and misses). The 20 prefactors of desorption were 1.5 decades off, mostly too high, which only just passes, but is no better than guessing one value for all. The 16 free-energy barriers to a first reaction on metals were 26% off, mostly too low, which misses (rev-vdW-DF2 was 26% off, mostly too low, and misses). The 14 free-energy barriers to a layer's decomposition on metals were 51% off, mostly too high, which misses, and is no better than guessing one value for all (rev-vdW-DF2 was 50% off, and misses). The worst was four times too high, in a perfect layer that left its fragments no free site, and 3 more layers gave no value. The 10 chances that a precursor reacts at a collision were 4.2 decades off, too high in 8, which misses, and is no better than guessing one value for all (rev-vdW-DF2 was 4.0 decades off, too high in 8, and misses). About half of those references are our estimates from the dose that saturates a face, whereas the calculation is for its best site. The 12 chances that H₂ or CH₄ reacts at a collision with a metal were 1.6 decades off, too high in 12, which passes (rev-vdW-DF2 was 1.0 decades off, too high in 10, and passes). The 43 full layers' densities were 27% off, which misses. On metals the outcome was right for 42 of 43 molecules that react on heating, and 18 of 27 that leave whole, which misses. Another 5 of its slowest cases hadn't ended. No rate was checked for a precursor of Mo, Ru or Hf, on a native oxide, or for any precursor on a layer. The Al₂O₃ slab isn't in its lowest form. The values here count from the slab as it was prepared, unless they say otherwise.", "definitions": "Energies are electronic ones, in eV, with no zero-point term. A binding energy, a top and a reaction energy count from the surface and the molecule apart, and are negative where they lie lower. A reaction's top is its highest saddle, or what stands in for one, and its products may lie higher still. Its barrier is that top above the whole molecule's bound state, as it's given. No barrier was searched between that state and the gas or a path's start, so the desorption barrier is taken as the binding's size. A reaction's values are those of the site where its path was followed, and its product may lie lower at another. A table of the fastest reaction's rates takes each method's own fastest at each temperature. But on a layer each reaction's way in from the gas was followed too, and gives the top where it's the harder step. A layer's loss counts from the intact layer, with any co-reactant apart. It's that of one of the better-held molecules, so a weaker one may go sooner, and the last ones later. A method that has no value for it is given r²SCAN+rVV10's in the fates. Those and the uptakes are a freshly dosed layer's, before any co-reactant. A star marks what is bound to the surface, and ·H a molecule or ligand that has taken up a hydrogen.", "rates": {"about": "Rates are by transition-state theory, from each named method's energies on r²SCAN+rVV10's structures, with a value for each temperature. The spread is the range of the methods' logarithms. rev-vdW-DF2 and optB88-vdW are close kin, so their agreement shows little. Gases are ideal, with their translation, rigid rotation, symmetry number and spin. Calculated vibrations are r²SCAN+rVV10's harmonic ones, of the whole molecule and of the surface's light atoms that it engages. A small imaginary one counts as real, and any under 50 cm⁻¹ is raised to that. Vibrations from the clean face are r²SCAN+rVV10's harmonic ones for the same sort of state without the inhibitor, so they leave out any entropy that crowding takes. Estimated vibrations come from a rule of ours, which turns a gas's rigid motions into soft vibrations and is fitted to calculated ones, so their prefactors are only typical ones. On 919 calculated states, most of them outside that fit, it misses the free energy's thermal part by 12% on average (about 13-fold in a rate at 280 °C), and by far more with bulky ligands, so it's shifted to match a like calculated state where there is one. Every site is taken to cover 0.2 nm², to match the calculated one, to ignore its neighbours and to trap each molecule that strikes it while it's empty. Desorption follows from that by detailed balance. “At once” marks a constant over kT/h, about 10¹³ s⁻¹, where this theory fails and no spread is given. A reaction's rate is how fast an unreacted site is converted for good, if that were its only reaction. A product can fall back until its by-product leaves, or until a further step uses it up, which is assumed to take a second. Only the time that a site spends unreacted is counted, so a rate can exceed that step's. A reaction with no barrier, whose product lies below the bound molecule, is taken straight from the gas, with no wait as that molecule, so its rate is an upper limit. A layer's group that leaves as a molecule counts as lost only once it's in the gas. An H atom that splits off an arriving molecule on a metal is assumed not to return. The rate includes the wait for a molecule, so it can't exceed the collisions, and methods that all reach that limit may still differ on the barrier. Tunnelling, other conformers and a weakly bound molecule's free gliding are left out, so the spread isn't the whole error. These are single steps on an ideal face, and not rates of growth.", "celsius": [150, 250, 350], "pressures_Pa": {"precursor": 10, "inhibitor": 100, "co-reactant": 100}}, "surfaces": {"Mo(110)": {"is": "bare Mo(110)", "work_function_eV": {"r²SCAN+rVV10": 4.74}}, "Al₂O₃": {"is": "amorphous Al₂O₃ with 7.2 OH per nm²", "note": "This is one patch of 1.1 nm² of one glass, whose sites differ from each other and from other patches'.", "slab's_band_edges_from_the_vacuum_eV": {"r²SCAN+rVV10": {"highest_filled": -6.72, "lowest_empty": -2.14}, "HSE06-D3(BJ)": {"highest_filled": -7.6, "lowest_empty": -1.92}}}}, "precursor_on_the_clean_surfaces": {"Mo(110)": {"cell": "1.12 nm², 64 atoms before the gas, 3×3 k-points and 510 eV", "doubts": ["Some of these results are doubtful; see the notes after them."], "whole_molecule": "No adsorbed state in which it stays whole is given.", "fastest_reaction_by_r²SCAN+rVV10_at_250_C": {"equation": "GaCl₃ → Ga* + Cl* + Cl* + Cl*, in which further bonds part too", "doubts": ["Some of these results are doubtful; see the notes after them."], "sort": "scission of its Ga–Cl bond", "bader_charge_of_the_gas's_atoms_at_its_end_e": -1.85, "reaction_energy_eV": {"r²SCAN+rVV10": -5.3, "rev-vdW-DF2": -5.1, "optB88-vdW": -5.03, "spread": "0.27 eV (5%)"}, "vibrations": "calculated", "notes_on_the_results": {"doubts": ["No barrier was found on the path to its product, so its rate is an upper limit.", "In its product's settled form a further bond (Ga–Cl) is 38% longer than in the gas, and so has all but parted.", "Bonds other than its own changed too, and the energies include that.", "Its reaction energy is that of a lower form of the product, to which no way was calculated."]}}, "notes_on_the_results": {"doubts": ["No bound state of the whole molecule was found, as the poses that DFT relaxed reacted.", "The search for poses also met a reacted state (GaCl₃ → Ga* + Cl* + Cl* + Cl*) at about -5.8 eV in r²SCAN+rVV10, below the bound molecule and every product on the surface that is given. No path to it is given, so the molecule may be held more firmly than these values and rates suggest."]}}, "Al₂O₃": {"cell": "1.11 nm², 111 atoms before the gas, 1×1 k-points and 540 eV", "doubts": ["Some of these results are doubtful; see the notes after them."], "whole_molecule": {"held_by": "1 bond between its Ga and the face's O and 2 hydrogen bonds between its Cl and the face's H", "shortest_distances_Å": {"its Ga to the face's O": 1.9, "its Cl to the face's H": 2.38}, "its_most_stretched_bond": "Ga–Cl, by 4%", "bader_charge_of_the_bound_molecule_e": -0.12, "binding_energy_eV": {"r²SCAN+rVV10": -2.25, "rev-vdW-DF2": -1.87, "optB88-vdW": -2.04, "HSE06-D3(BJ)": -2.32, "ωB97M-V": -2.28, "spread": "0.45 eV (20%)"}, "vibrations": "calculated", "desorption": {"log10_prefactor_per_second_at_250_C": 17.2, "log10_rate_constant_per_second": {"r²SCAN+rVV10": [-7.8, -3.0, 0.2], "rev-vdW-DF2": [-3.3, 0.7, 3.3], "optB88-vdW": [-5.3, -1.0, 1.9], "HSE06-D3(BJ)": [-8.6, -3.7, -0.3], "ωB97M-V": [-8.2, -3.3, 0.0], "spread": [5.3, 4.4, 3.6]}}}, "fastest_reaction_by_r²SCAN+rVV10_at_250_C": {"equation": "O–H* + GaCl₃ → O–GaCl₂* + HCl", "doubts": ["Some of these results are doubtful; see the notes after them."], "sort": "exchange of its Cl with the face's O–H", "lengths_at_its_top_Å": {"O–H, parting": 1.03, "H–Cl, forming": 1.85, "Ga–O, forming": 1.97}, "reaction_energy_with_the_by_product_in_the_gas_eV": {"r²SCAN+rVV10": -0.78, "rev-vdW-DF2": -0.57, "optB88-vdW": -0.64, "HSE06-D3(BJ)": -0.83, "ωB97M-V": -0.77, "spread": "0.26 eV (33%)"}, "desorption_barrier_of_the_by_product_eV": {"r²SCAN+rVV10": 0.39, "rev-vdW-DF2": 0.34, "optB88-vdW": 0.41, "HSE06-D3(BJ)": 0.37, "ωB97M-V": 0.34, "spread": "0.07 eV (18%)"}, "vibrations": "calculated", "log10_prefactor_per_second_at_250_C": 12.1, "notes_on_the_results": {"doubts": ["One of its bonds parts where no saddle was located, so its saddle is that of another stage."]}}, "other_reactions": [{"equation": "GaCl₃ → GaCl₂* + Cl*", "r²SCAN+rVV10": {"reaction_energy_eV": -1.9}, "notes_on_the_results": {"doubts": ["At 250 °C its product mostly falls back."]}}], "notes_on_the_results": {"doubts": ["One of the face's protons moved to, or well towards, another atom under the bound molecule. The binding includes that, and no barrier to it was searched for."]}}}, "inhibitor_on_the_clean_surfaces": {"Mo(110)": {"cell": "1.12 nm², 64 atoms before the gas, 3×3 k-points and 510 eV", "whole_molecule": {"held_by": "1 bond between its N and the face's Mo", "shortest_distances_Å": {"its N to the face's Mo": 2.45}, "its_most_stretched_bond": "Si–N, by 5%", "bader_charge_of_the_bound_molecule_e": -0.12, "binding_energy_eV": {"r²SCAN+rVV10": -1.33, "rev-vdW-DF2": -1.1, "optB88-vdW": -1.15, "spread": "0.23 eV (17%)"}, "vibrations": "calculated", "desorption": {"log10_prefactor_per_second_at_250_C": 18.6, "log10_rate_constant_per_second": {"r²SCAN+rVV10": [3.2, 6.1, 8.1], "rev-vdW-DF2": [5.9, 8.4, 10.0], "optB88-vdW": [5.3, 7.9, 9.6], "spread": [2.7, 2.3, 1.9]}}}, "fastest_reaction_by_r²SCAN+rVV10_at_250_C": {"equation": "SiMe₃(NMe₂) → C₅H₁₄NSi* + H*, by C–H scission", "doubts": ["Some of these results are doubtful; see the notes after them."], "sort": "scission of one of its C–H bonds", "lengths_at_its_top_Å": {"C–H, parting": 1.43}, "bader_charge_of_the_gas's_atoms_at_its_end_e": -1.11, "reaction_energy_eV": {"r²SCAN+rVV10": -2.35, "rev-vdW-DF2": -2.03, "optB88-vdW": -1.97, "spread": "0.38 eV (16%)"}, "vibrations": "calculated", "log10_prefactor_per_second_at_250_C": 12.0, "notes_on_the_results": {"doubts": ["Its reaction energy is that of a lower form of the product, to which no way was calculated."]}}, "other_reactions": [{"equation": "SiMe₃(NMe₂) → SiC₄H₁₂N* + CH₃*", "doubts": ["Some of these results are doubtful; see the notes after them."], "r²SCAN+rVV10": {"reaction_energy_eV": -2.36}, "notes_on_the_results": {"doubts": ["Its reaction energy is that of a lower form of the product, to which no way was calculated."]}}, {"equation": "SiMe₃(NMe₂) → SiMe₃* + NMe₂*", "doubts": ["Some of these results are doubtful; see the notes after them."], "r²SCAN+rVV10": {"reaction_energy_eV": -2.42}, "notes_on_the_results": {"doubts": ["No path was found.", "On its path the molecule comes near its periodic image, so the values include that contact."]}}]}, "Al₂O₃": {"cell": "1.11 nm², 111 atoms before the gas, 1×1 k-points and 540 eV", "whole_molecule": {"held_by": "1 bond between its N and the face's Al", "shortest_distances_Å": {"its N to the face's Al": 2.11}, "its_most_stretched_bond": "Si–N, by 6%", "bader_charge_of_the_bound_molecule_e": 0.01, "binding_energy_eV": {"r²SCAN+rVV10": -1.18, "rev-vdW-DF2": -1.04, "optB88-vdW": -1.27, "HSE06-D3(BJ)": -1.15, "ωB97M-V": -1.3, "spread": "0.26 eV (22%)"}, "vibrations": "calculated", "desorption": {"log10_prefactor_per_second_at_250_C": 20.1, "log10_rate_constant_per_second": {"r²SCAN+rVV10": [7.9, 10.2, 11.8], "rev-vdW-DF2": [9.6, 11.6, 12.9], "optB88-vdW": [6.8, 9.4, 11.1], "HSE06-D3(BJ)": [8.2, 10.5, 12.0], "ωB97M-V": [6.4, 9.1, 10.8], "spread": [3.2, 2.5, 2.1]}}}, "fastest_reaction_by_r²SCAN+rVV10_at_250_C": {"equation": "O–H* + SiMe₃(NMe₂) → O–SiMe₃* + HNMe₂", "doubts": ["Some of these results are doubtful; see the notes after them."], "sort": "exchange of its NMe₂ with the face's O–H", "lengths_at_its_top_Å": {"O–H, parting": 1.99, "H–N, forming": 1.04, "Si–O, forming": 2.71}, "reaction_energy_with_the_by_product_in_the_gas_eV": {"r²SCAN+rVV10": -1.04, "rev-vdW-DF2": -0.95, "optB88-vdW": -1.1, "HSE06-D3(BJ)": -1.12, "ωB97M-V": -1.07, "spread": "0.17 eV (16%)"}, "desorption_barrier_of_the_by_product_eV": {"r²SCAN+rVV10": 0.86, "rev-vdW-DF2": 0.82, "optB88-vdW": 0.94, "HSE06-D3(BJ)": 0.86, "ωB97M-V": 0.81, "spread": "0.13 eV (15%)"}, "vibrations": "calculated", "log10_prefactor_per_second_at_250_C": 13.1, "notes_on_the_results": {"doubts": ["Its saddle is very loose, or another motion's."]}}, "other_reactions": [{"equation": "SiMe₃(NMe₂) → SiMe₃* + NMe₂*", "r²SCAN+rVV10": {"reaction_energy_eV": 0.02}, "notes_on_the_results": {"doubts": ["At 250 °C its product mostly falls back."]}}]}}, "inhibitor_layers": {"Mo(110)": {"form": "a layer of SiC₅H₁₄N from SiMe₃(NMe₂), held by C–Mo and N–Mo bonds (SiMe₃(NMe₂) → SiC₅H₁₄N* + ½ H₂)", "molecules_in_the_cell": 3, "molecules_per_nm2": 2.0, "height_Å": 5.5, "bonds_to_the_face": {"C–Mo": {"for_each_molecule": 2.3, "mean_Å": 2.36}, "N–Mo": {"for_each_molecule": 1.0, "mean_Å": 2.44}}, "share_of_the_face_hidden_from_above": 0.82, "widest_opening_from_above_Å": 1.9, "widest_opening_with_one_missing_Å": 7.2, "energy_of_adding_the_first_eV": {"r²SCAN+rVV10": -1.64, "rev-vdW-DF2": -1.46, "optB88-vdW": -1.42, "spread": "0.22 eV (13%)"}, "loss_by_heat": {"equation": "C₅H₁₄NSi* → CH₂* + C₄H₁₂NSi*", "doubts": ["Only the scission of one of each molecule's Si–C bonds was searched. Its other bonds may part far sooner.", "Some of these results are doubtful; see the notes after them."], "reaction_energy_eV": {"r²SCAN+rVV10": -0.34, "rev-vdW-DF2": -0.27, "optB88-vdW": -0.13, "spread": "0.21 eV (62%)"}, "vibrations": "calculated and estimated", "log10_rate_of_crossing_its_top_per_molecule_per_second": {"r²SCAN+rVV10": [9.5, 10.1, 10.5], "rev-vdW-DF2": [9.8, 10.3, 10.7], "optB88-vdW": [8.6, 9.4, 9.9], "spread": [1.2, 0.9, 0.8]}, "notes_on_the_results": {"doubts": ["By r²SCAN+rVV10 at 250 °C its product mostly falls back, so its rate of crossing is an upper limit on its decomposing by this path.", "In C₅H₁₄NSi* → CH₂* + C₄H₁₂NSi* nothing was followed to the gas. Its products lie where the path ended, which may be far above their lowest places. So the molecule may decompose nearly as fast as it crosses that top."]}}, "loss_by_H₂O": {"equation": "C₅H₁₄NSi* + H₂O → SiMe₃(NMe₂) + OH*", "doubts": ["Some of these results are doubtful; see the notes after them."], "reaction_energy_with_the_by_product_in_the_gas_eV": {"r²SCAN+rVV10": 0.45, "rev-vdW-DF2": 0.39, "optB88-vdW": 0.39, "spread": "0.06 eV (13%)"}, "the_same_with_the_product_settled_to_a_lower_form_which_the_rates_do_not_use_eV": {"r²SCAN+rVV10": -0.12, "rev-vdW-DF2": -0.11, "optB88-vdW": -0.07, "spread": "0.05 eV (42%)"}, "vibrations": "calculated", "log10_rate_per_molecule_per_second": {"r²SCAN+rVV10": [1.1, 1.3, 1.6], "rev-vdW-DF2": [0.4, 0.8, 1.1], "optB88-vdW": [1.3, 1.5, 1.7], "spread": [0.9, 0.7, 0.6]}, "notes_on_the_results": {"doubts": ["This is of H₂O's binding. The face has rearranged under the bound molecule, in that 1 of its Mo–H and 1 of its Mo–C bonds parted. The binding includes that, and no barrier to it was searched for.", "The layer is crowded, in that its weakest molecule gains 0.4 eV less than a lone one in r²SCAN+rVV10. Any one molecule's loss can relieve that, so a fast loss may only thin the layer."]}}}, "Al₂O₃": {"form": "a layer of SiC₃H₉ from SiMe₃(NMe₂), held by Si–O bonds, in place of some of the face's H (SiMe₃(NMe₂) + H* → SiC₃H₉* + C₂H₇N)", "molecules_in_the_cell": 3, "molecules_per_nm2": 2.7, "height_Å": 3.8, "bonds_to_the_face": {"Si–O": {"for_each_molecule": 1.0, "mean_Å": 1.63}}, "share_of_the_face_hidden_from_above": 0.8, "widest_opening_from_above_Å": 3.7, "widest_opening_with_one_missing_Å": 4.5, "face's_protons_left_in_the_cell": {"O–H": 5}, "energy_of_adding_the_first_eV": {"r²SCAN+rVV10": -1.11, "rev-vdW-DF2": -0.98, "optB88-vdW": -1.13, "HSE06-D3(BJ)": -1.21, "ωB97M-V": -1.12, "spread": "0.23 eV (21%)"}, "loss_by_heat": {"equation": "C₃H₉OSi* + H* → C₃H₁₀OSi", "note": "In r²SCAN+rVV10 its top is crossed far faster than this, and the rate is set by the escape of what leaves.", "reaction_energy_with_the_by_product_adsorbed_eV": {"r²SCAN+rVV10": 0.43, "rev-vdW-DF2": 0.39, "optB88-vdW": 0.38, "HSE06-D3(BJ)": 0.45, "ωB97M-V": 0.38, "spread": "0.07 eV (16%)"}, "reaction_energy_with_the_by_product_in_the_gas_eV": {"r²SCAN+rVV10": 1.61, "rev-vdW-DF2": 1.56, "optB88-vdW": 1.82, "HSE06-D3(BJ)": 1.65, "ωB97M-V": 1.65, "spread": "0.26 eV (16%)"}, "vibrations": "calculated", "log10_rate_per_molecule_per_second": {"r²SCAN+rVV10": [0.8, 4.3, 6.6], "rev-vdW-DF2": [1.3, 4.7, 7.0], "optB88-vdW": [-1.7, 2.3, 5.0], "HSE06-D3(BJ)": [0.3, 3.9, 6.3], "ωB97M-V": [0.2, 3.8, 6.3], "spread": [3.0, 2.4, 2.0]}}, "loss_by_H₂O": {"equation": "C₃H₉OSi* + H₂O → C₃H₁₀OSi + OH*", "doubts": ["Some of these results are doubtful; see the notes after them."], "reaction_energy_with_the_by_product_in_the_gas_eV": {"r²SCAN+rVV10": 0.65, "rev-vdW-DF2": 0.58, "optB88-vdW": 0.78, "HSE06-D3(BJ)": 0.81, "ωB97M-V": 0.76, "spread": "0.23 eV (35%)"}, "vibrations": "calculated", "log10_rate_per_molecule_per_second": {"r²SCAN+rVV10": [-3.2, -2.3, -1.7], "rev-vdW-DF2": [-4.2, -3.1, -2.4], "optB88-vdW": [-4.2, -3.1, -2.4], "HSE06-D3(BJ)": [-5.4, -4.1, -3.2], "ωB97M-V": [-4.8, -3.6, -2.7], "spread": [2.2, 1.8, 1.5]}, "notes_on_the_results": {"doubts": ["A stretch of its way has no located saddle, and a higher one may lie there."]}}}}, "precursor_on_a_full_layer": {"Mo(110)": {"note": "These take the layer as given, though r²SCAN+rVV10 doesn't show it to stay at 150 or 250 or 350 °C.", "cell": "1.54 nm², with 151 atoms in the slab and its layer, 2×2 k-points and a cutoff of 510 eV", "whole_molecule": {"held_by": "bonding of its Ga to an inhibitor's C and bonding of its Cl to the face's Mo", "shortest_distances_Å": {"its Cl to the face's Mo": 2.58, "its Ga to an inhibitor's C": 1.94}, "height_of_its_Ga_above_the_undisturbed_layer's_highest_heavy_atom_Å": -1.3, "bader_charge_of_the_bound_molecule_e": -0.5, "binding_energy_eV": {"r²SCAN+rVV10": -2.13, "rev-vdW-DF2": -1.86, "optB88-vdW": -2.07, "spread": "0.27 eV (13%)"}, "vibrations": "estimated", "desorption": {"log10_prefactor_per_second_at_250_C": 17.2, "log10_rate_constant_per_second": {"r²SCAN+rVV10": [-6.9, -2.3, 0.8], "rev-vdW-DF2": [-3.7, 0.3, 3.0], "optB88-vdW": [-6.3, -1.7, 1.3], "spread": [3.2, 2.6, 2.2]}}}, "fastest_reaction_by_r²SCAN+rVV10_at_250_C": {"equation": "[C₅H₁₄NSi]* + GaCl₃ → Cl* + [C₅H₁₄NSi]GaCl₂*, where the inhibitor's group is in square brackets, and the product has changes beyond this equation (1 more Cl parted from the Ga)", "doubts": ["Some of these results are doubtful; see the notes after them."], "sort": "an attack at the N that anchors the inhibitor, with a ligand going to the face's Mo", "reaction_energy_eV": {"r²SCAN+rVV10": -4.28, "rev-vdW-DF2": -3.98, "optB88-vdW": -3.98, "spread": "0.30 eV (7%)"}, "vibrations": "estimated", "notes_on_the_results": {"doubts": ["No barrier was found on the path to its product, so its rate is an upper limit.", "That nothing hinders its way from the gas is the learned potential's finding alone.", "Other bonds changed too, or an inhibitor was pushed up, and the energies include that."]}}, "other_reactions": [{"doubts": ["Some of these results are doubtful; see the notes after them."], "r²SCAN+rVV10": {"reaction_energy_eV": -4.48}, "notes_on_the_results": {"doubts": ["Its top is a constrained structure, and no saddle.", "Its top is a structure with the whole precursor held where its way in between the inhibitors was hardest in the learned potential. That top, and so the barrier, are those of getting in between the inhibitors, and not of the change in bonds.", "The search moved inhibitors by up to 1.8 Å across the face, and the energies include that. No barrier to those moves was calculated, so the layer may block more than this shows.", "Other bonds changed too, or an inhibitor was pushed up, and the energies include that."]}}]}, "Al₂O₃": {"note": "These take the layer as given, though r²SCAN+rVV10 doesn't show it to stay at 150 or 250 or 350 °C.", "cell": "1.11 nm², with 147 atoms in the slab and its layer, 1×1 k-points and a cutoff of 540 eV", "not_searched": ["The products of scission of its Ga–Cl bond didn't keep their bonds as DFT relaxed them."], "whole_molecule": {"held_by": "bonding of its Ga to the face's O, bonding of its Cl to the face's Al and hydrogen bonding of its Cl to the face's H", "shortest_distances_Å": {"its Cl to the face's H": 2.24, "its Cl to the face's Al": 2.5, "its Ga to the face's O": 1.92}, "height_of_its_Ga_above_the_undisturbed_layer's_highest_heavy_atom_Å": -1.3, "bader_charge_of_the_bound_molecule_e": -0.12, "binding_energy_eV": {"r²SCAN+rVV10": -1.33, "rev-vdW-DF2": -1.05, "optB88-vdW": -1.27, "HSE06-D3(BJ)": -1.37, "ωB97M-V": -1.45, "spread": "0.40 eV (30%)"}, "vibrations": "estimated", "desorption": {"log10_prefactor_per_second_at_250_C": 18.1, "log10_rate_constant_per_second": {"r²SCAN+rVV10": [1.9, 5.0, 7.1], "rev-vdW-DF2": [5.2, 7.7, 9.3], "optB88-vdW": [2.6, 5.6, 7.5], "HSE06-D3(BJ)": [1.4, 4.6, 6.7], "ωB97M-V": [0.5, 3.9, 6.1], "spread": [4.7, 3.8, 3.2]}}}, "fastest_reaction_by_r²SCAN+rVV10_at_250_C": {"equation": "O–H* + GaCl₃ → O–GaCl₂* + HCl", "sort": "exchange of its Cl with the face's O–H", "lengths_at_its_top_Å": {"O–H, parting": 1.26, "H–Cl, forming": 1.5, "Ga–O, forming": 1.96}, "reaction_energy_with_the_by_product_in_the_gas_eV": {"r²SCAN+rVV10": -0.19, "rev-vdW-DF2": 0.0, "optB88-vdW": -0.16, "HSE06-D3(BJ)": -0.25, "ωB97M-V": -0.3, "spread": "0.30 eV (158%)"}, "desorption_barrier_of_the_by_product_eV": {"r²SCAN+rVV10": 0.34, "rev-vdW-DF2": 0.31, "optB88-vdW": 0.38, "HSE06-D3(BJ)": 0.34, "ωB97M-V": 0.32, "spread": "0.07 eV (21%)"}, "vibrations": "calculated and from the clean face and estimated", "log10_prefactor_per_second_at_250_C": 13.1}, "other_reactions": [{"equation": "O–[C₃H₉Si]* + GaCl₃ → O–GaCl₂* + [C₃H₉Si]Cl, where the inhibitor's group is in square brackets", "r²SCAN+rVV10": {"reaction_energy_with_the_by_product_in_the_gas_eV": 0.07}}]}}, "precursor_on_a_layer_with_one_molecule_missing": {"Mo(110)": {"note": "These take the layer as given, though r²SCAN+rVV10 doesn't show it to stay at 150 or 250 or 350 °C.", "cell": "1.54 nm², with 130 atoms in the slab and its layer, 2×2 k-points and a cutoff of 510 eV", "not_searched": ["No further reaction was searched, since in the learned potential the precursor reacts freely with the face itself."], "whole_molecule": "No adsorbed state in which it stays whole is given.", "fastest_reaction_by_r²SCAN+rVV10_at_250_C": {"equation": "GaCl₃ → GaCl₂* + Cl*, where the product has changes beyond this equation (1 more Cl parted from the Ga)", "doubts": ["Some of these results are doubtful; see the notes after them."], "sort": "scission of its Ga–Cl bond", "reaction_energy_eV": {"r²SCAN+rVV10": -5.3, "rev-vdW-DF2": -4.93, "optB88-vdW": -4.94, "spread": "0.37 eV (7%)"}, "vibrations": "from the clean face", "notes_on_the_results": {"doubts": ["No barrier was found on the path to its product, so its rate is an upper limit.", "That nothing hinders its way from the gas is the learned potential's finding alone.", "Other bonds changed too, or an inhibitor was pushed up, and the energies include that."]}}, "other_reactions": [{"equation": "GaCl₃ → its products* (Ga–Cl parted)", "doubts": ["Some of these results are doubtful; see the notes after them."], "r²SCAN+rVV10": {"reaction_energy_eV": -5.24}, "notes_on_the_results": {"doubts": ["No barrier was found.", "That nothing hinders its way from the gas is the learned potential's finding alone."]}}], "notes_on_the_results": {"doubts": ["No sound bound state of the whole precursor was found, but a pose reacted as DFT relaxed it."]}}, "Al₂O₃": {"note": "These take the layer as given, though r²SCAN+rVV10 doesn't show it to stay at 150 or 250 or 350 °C.", "cell": "1.11 nm², with 135 atoms in the slab and its layer, 1×1 k-points and a cutoff of 540 eV", "not_searched": ["The products of scission of its Ga–Cl bond didn't keep their bonds as DFT relaxed them."], "whole_molecule": {"held_by": "bonding of its Ga to the face's O and hydrogen bonding of its Cl to the face's H", "shortest_distances_Å": {"its Cl to the face's H": 2.18, "its Ga to the face's O": 1.91}, "height_of_its_Ga_above_the_undisturbed_layer's_highest_heavy_atom_Å": -1.7, "bader_charge_of_the_bound_molecule_e": -0.1, "binding_energy_eV": {"r²SCAN+rVV10": -2.19, "rev-vdW-DF2": -1.92, "optB88-vdW": -2.17, "HSE06-D3(BJ)": -2.27, "ωB97M-V": -2.22, "spread": "0.35 eV (16%)"}, "vibrations": "estimated", "desorption": {"log10_prefactor_per_second_at_250_C": 18.2, "log10_rate_constant_per_second": {"r²SCAN+rVV10": [-7.3, -2.4, 0.9], "rev-vdW-DF2": [-4.1, 0.2, 3.1], "optB88-vdW": [-7.1, -2.3, 1.0], "HSE06-D3(BJ)": [-8.2, -3.2, 0.2], "ωB97M-V": [-7.6, -2.7, 0.7], "spread": [4.1, 3.4, 2.9]}}}, "other_reactions": [{"equation": "O–[C₃H₉Si]* + GaCl₃ → O–GaCl₂* + [C₃H₉Si]Cl, where the inhibitor's group is in square brackets", "doubts": ["Some of these results are doubtful; see the notes after them."], "r²SCAN+rVV10": {"reaction_energy_with_the_by_product_in_the_gas_eV": -0.16}, "notes_on_the_results": {"doubts": ["Other bonds changed too, or an inhibitor was pushed up, and the energies include that."]}}]}}, "comparison": {"about": "These are calculated steps on ideal slabs, and no forecast of whether or where a film grows, even where the methods agree. A rule that we built on such steps called 22 of 50 published cases of selective deposition rightly (44%), where always saying “no selectivity” gets 25. What follows comes from the same states as the rates above. The precursor's uptake is how often an empty site gains it for at least a second. Where the bound molecule stays that long, every collision is assumed to count, less any that a calculated saddle before that state turns back. Otherwise it's the collisions times the chance of its likeliest reaction that leaves its central atom there. It has a range where a product can fall back or carry that atom off, or where the whole molecule, if it ignored its neighbours, would fill most sites but leaves within a second, as the further step that uses that state up takes a second or no time. Where r²SCAN+rVV10 has a by-product leave within that second, its calculated exit is the further step, and gives no range. By our own criterion the inhibitor stays where a lone molecule takes the layer's form within 100 s at 100 Pa, and then can't return to the gas within a second. A form that loses an H to a metal, or an acidic one to a bare metallic nitride's N or a metal's adsorbed O (whose hop to the metal is assumed), stays instead unless it's over 0.2 eV uphill in free energy, with that H adsorbed or gone as H₂ at 0.1 Pa, and always where we lack the H's energy. The layer is then taken to be complete, unless heat removes one of its molecules, or takes one over the top of a scission on a metal (other than a β hydrogen's), within a second, which may only thin it, and the precursor then has no rate. Nor has it where a form that wouldn't last crosses such a top, or loses one of two fragments other than H, sooner than it returns to the gas. Otherwise, where no form stays the surface is taken to be clean, though a few molecules may still break there, and where only another form does, whose layer wasn't calculated, the precursor has no rate. A layer is full by our own cut-off on what a further molecule gains, and a missing molecule's site is as it was before the inhibitor came. Further bonds, cross-links and reactions of a molecule's leftover ligands are left out, and only a few sorts of loss were searched. A form that has given off a by-product is assumed not to return, though on a hydroxylated oxide it might, by taking a neighbouring OH's proton.", "the_inhibitor's_fate": {"Mo(110)": {"note": "These leave out a possible way of decomposing, which wasn't searched.", "r²SCAN+rVV10": ["thins or decomposes", "thins or decomposes", "thins or decomposes"], "rev-vdW-DF2": ["thins or decomposes", "thins or decomposes", "thins or decomposes"], "optB88-vdW": ["thins or decomposes", "thins or decomposes", "thins or decomposes"]}, "Al₂O₃": {"r²SCAN+rVV10": ["thins or decomposes", "thins or decomposes", "thins or decomposes"], "rev-vdW-DF2": ["thins or decomposes", "thins or decomposes", "thins or decomposes"], "optB88-vdW": ["stays", "thins or decomposes", "thins or decomposes"], "HSE06-D3(BJ)": ["thins or decomposes", "thins or decomposes", "thins or decomposes"], "ωB97M-V": ["thins or decomposes", "thins or decomposes", "thins or decomposes"]}}, "log10_of_the_precursor's_uptake_on_Mo(110)_over_that_on_Al₂O₃": {"without the inhibitor": {"r²SCAN+rVV10": [0.0, 0.0, 0.0], "rev-vdW-DF2": [0.0, 0.2, 0.6], "optB88-vdW": [0.0, 0.0, 0.1], "spread": [0.0, 0.2, 0.6]}}, "at_250_C": {"the inhibitor": "By r²SCAN+rVV10, on Mo(110) the inhibitor thins or decomposes, and on Al₂O₃ it thins or decomposes. On Mo(110) heat breaks up a better-held molecule of the layer in very roughly 10^-10 s (C₅H₁₄NSi* → CH₂* + C₄H₁₂NSi*, -0.3 eV), though its fragments may rejoin. What that leaves can differ from the calculated gap. On Mo(110) H₂O removes a better-held molecule of the layer in about 10^-1 s (C₅H₁₄NSi* + H₂O → SiMe₃(NMe₂) + OH*, +0.4 eV), which may only thin it, as it's crowded. What that leaves can differ from the calculated gap. On Al₂O₃ heat removes a better-held molecule of the layer in about 10^-4 s (C₃H₉OSi* + H* → C₃H₁₀OSi, +1.6 eV). What that leaves can differ from the calculated gap. On Al₂O₃ H₂O removes a better-held molecule of the layer in very roughly 10^2 s (C₃H₉OSi* + H₂O → C₃H₁₀OSi + OH*, +0.6 eV). What that leaves can differ from the calculated gap.", "without the inhibitor": "By r²SCAN+rVV10, on Mo(110) the precursor is taken up by reacting (GaCl₃ → Ga* + Cl* + Cl* + Cl*, in which further bonds part too), at about 10^4 s⁻¹. On Mo(110) DFT didn't search for a barrier on the way to that path's start, so the rate may be too high. On Al₂O₃ the precursor binds by 2.3 eV and stays, and is assumed to be taken up at every collision, which is an upper limit, as any barrier on its way in is left out. Its calculated uptake is within tenfold on the two by all 3 methods. It's over 1 s⁻¹ on both by all 3 methods."}}, "run_times": {"about": "Measured hours of all the calculations that this pair draws on, most of which other records share. A card is a GPU.", "programs": ["dft", "dft", "PET-MAD-S 1.6.0", "simple-dftd3 1.7"], "r²SCAN+rVV10": {"core_hours": 1279.03}, "rev-vdW-DF2": {"core_hours": 110.5}, "optB88-vdW": {"core_hours": 127.03}, "HSE06-D3(BJ)": {"core_hours": 42.2, "card_hours": 0.12}, "ωB97M-V": {"core_hours": 77.49, "card_hours": 0.18}, "searches, and other runs": {"core_hours": 637.51, "card_hours": 0.23}}}